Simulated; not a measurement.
{"formula": "MgCoF5", "space_group": "Immm", "property": "Bader charges", "method": {"name": "r²SCAN+U (U = 2.3 eV on Co), with Bader's analysis of the density", "program": "our DFT code", "known_error": "In our tests on over 100 crystals, our DFT code's and VASP's mean charges of an element differed by 0.01 e in the median, and by about 0.3 e at most, in perchlorates, where our DFT code's match a calculation with all the electrons."}, "notes": ["Sites are numbered by element in the order of the structure's list, and are given only where an element's atoms differ by 0.05 e or more.", "A Bader charge is not an oxidation state: in a salt it's usually smaller, and in an alloy it also counts how the atoms share the space.", "Our own script averages the atoms' charges, and gives any maximum of the density on a bond between two like atoms of a non-metal or metalloid to those atoms.", "The remaining notes are on the crystal's structure and ground state.", "In our tests on five chlorides and bromides, the gap in r²SCAN with a U was up to 1.5 eV too narrow. We have tested no fluoride, whose gap may be several eV too narrow.", "r²SCAN+U can choose the wrong magnetic order, or give one to a crystal that really has none."], "values": {"mean_charges_e": {"Mg": 1.82, "Co": 2.04, "F": -0.77}, "charges_of_unlike_sites_e": {"F1": -0.73, "F2": -0.8, "F3": -0.76}, "mean_basin_volumes_Å3": {"Mg": 5.2, "Co": 6.9, "F": 15.1}}, "structure": {"cell": {"a": 3.701, "b": 6.299, "c": 7.527}, "sites": [["Mg", "2a", 0, 0, 0], ["Co", "2c", 0.5, 0.5, 0], ["F", "2d", 0.5, 0, 0.5], ["F", "4h", 0, 0.3092, 0.5], ["F", "4i", 0, 0, 0.2528]], "relaxed_in": "r²SCAN+U (U = 2.3 eV on Co)", "starting_structure": "a calculated one from the Alexandria database"}, "ground_state": {"method": "r²SCAN+U", "program": "our DFT code", "energy_above_hull_meV_per_atom": 87, "magnetic_order": "antiferromagnetic"}, "repeats": [{"of": "Bader's analysis", "report": ["The program critic2 divided VASP's r²SCAN+U density of our DFT code's structure among the atoms by Bader's method.", "VASP can't search for the lowest filling of the d orbitals, so it was started from the one that our DFT code found, and kept that.", "Bader charges, in e, as each element's mean: Mg +1.76, Co +2.04 and F −0.76.", "Where an element's atoms differ, their charges by site are: F1 −0.72, F2 −0.79 and F3 −0.75."]}], "notes_on_the_results": {"notes": ["The remaining notes are on the crystal's structure and ground state.", "Another structure of this formula, one built by analogy with a form of ZnCoF₅, in space group P-1, lies 52 meV per atom below the crystal."]}, "run_times": {"this_property": ["Our DFT code, r²SCAN+U single point with Bader charges (14 atoms, 243 k-points, spin-polarised): 19 s on 16 vCPUs (Intel Xeon)."]}}